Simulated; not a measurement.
{"material": "amorphous SiO₂/largely crystalline HfO₂ with an oxide layer of 75% V and 25% Ti", "family": "dipole layers between amorphous silica and largely crystalline hafnia", "design": {"dopant": "V", "codopant": "Ti", "share": 25}, "added_cations_1e14_per_cm2": {"Ti": 1.81, "V": 5.44}, "method": "Learned potentials made this structure. NEP89 quenched the two films, and PET-MAD relaxed them, and then, with every mass set to 25 u, melted the middle of the stack at 5000 K, held it at 3200 K for 4.5 ps, cooled it to 1400 K in 9 ps and then to 100 K, and relaxed it. r²SCAN at 500 eV (PAW, Γ point, dipole correction) then relaxed it for up to 12 steps, towards 0.12 eV/Å. Atoms tagged 0 stayed where the potentials put them, and those tagged 2 moved as one body. The undoped stacks' and crystalline oxides' values were calculated beforehand in the DFT code, with the same PAW files. A threshold shift is the vacuum step of a blank, which is the same stack with a layer of HfO₂, less this stack's.", "check_against_measurements": "This method missed its check: for six elements, differences between mean shifts were 0.32 V off, where 0.25 was allowed and predicting no change gives 0.44. That supports a large change's direction, and not its size. The other quantities are unchecked. Measured with Ti alone, in other stacks: about +0.25 V for 1 nm of its oxide (Maeng et al., Applied Physics Letters 96, 082905, 2010). No measured shift was compared for V.", "limits": "There is no silicon channel, gate metal or fixed charge, and the layer was put at the interface by hand. The potentials have no explicit long-range electrostatics. PET-MAD's energies favour large dipoles more than r²SCAN's do, so it probably exaggerates differences between layers. The slab's free faces can set its gap. The melt's height is fixed by an assumed volume for each oxide, which the added thickness mostly repeats.", "note": "This is one small glass. Its step scatters from glass to glass by 0.6 to 1.2 V, depending on the layer, so only the mean of many is a prediction. A state's shares are as the DFT code divides it among the atoms, and another division would give other shares.", "zero_of_the_shifts": "The blank only adds HfO₂ to HfO₂, which should shift nothing, yet its vacuum step lies 0.26 ± 0.05 V from that of the stack with no layer, for an unknown cause. So the zero of these shifts is unsure by about that much, and those from the blank were mostly more negative than the measured ones. This layer's mean shift is negative from the blank and positive from the stack with no layer, so the calculation doesn't show which way it moves a threshold.", "threshold_shift_of_all_cells_V": {"mean": -0.222, "standard_error": 0.061, "cells": 125, "mean_from_the_stack_with_no_layer": 0.061}, "left_out_of_the_mean_because": "the gap was under 0.2 eV", "r2SCAN": {"vacuum_step_hafnia_less_silica_eV": -1.828, "slab_gap_eV": 0.028, "highest_filled_state_shares": {"O": 0.22, "Si": 0.0, "Hf": 0.03, "V": 0.74, "Ti": 0.01}, "lowest_empty_state_shares": {"O": 0.22, "Si": 0.0, "Hf": 0.03, "V": 0.71, "Ti": 0.04}, "threshold_shift_V": 0.877, "largest_force_left_eV_per_angstrom": 0.108, "dopants": {"Ti": {"effective_coordination_number": 4.5, "oxygen_bond_angstrom": 1.888, "share_of_its_oxygens_on_Si": 0.33, "share_of_its_oxygens_on_Hf": 0.56}, "V": {"effective_coordination_number": 3.78, "oxygen_bond_angstrom": 1.733, "share_of_its_oxygens_on_Si": 0.0, "share_of_its_oxygens_on_Hf": 0.78}}, "Si_O_Si_bridges": 45, "oxygens_on_one_Si": 6, "O_O_bonds": 1}, "structure_from_the_learned_potentials": {"cell_angstrom": [10.5, 10.5, 30.0], "elements": "O O O O Si O O Si O O O Si O O Si O O Si O O O O O O O O O O Si O Si O Si O O Si O Si O O O O Si O Si O O Si O O Si Si Si O O Si O O O O O Si Si O Si Si O Si Si Si O O O O O O O O O O Hf Hf Hf Hf Hf O Hf O O Hf Hf O O O O O O O O Hf O O O Hf Hf O Hf O O Hf Hf O Hf O O Hf O O O O O O Hf O O Hf Hf Hf O O Hf Hf Hf O Hf O O O O O O O O O V V Ti O O O O O O Ti V O O O O O O O O V O O O V O O V", "tags": "010000101011000010001100101101100111011101101010101010001111111000110110212121212221211122121222221122121221111222212111122112112111222211111221111111111111111111111111111", "positions_angstrom": [[1.927, 1.31, 7.82], [9.113, 5.527, 14.168], [3.949, 4.829, 6.049], [0.362, 1.265, 5.7], [1.901, 1.433, 6.188], [4.692, 8.739, 5.565], [6.83, 5.82, 12.95], [2.369, 4.428, 6.179], [0.973, 1.324, 12.629], [0.579, 6.617, 7.623], [1.182, 6.097, 12.095], [5.777, 5.16, 11.922], [9.398, 4.539, 7.4], [5.057, 4.369, 8.25], [8.849, 8.543, 6.245], [2.846, 0.21, 5.673], [0.811, 10.384, 9.818], [0.757, 1.27, 8.937], [10.086, 7.746, 5.524], [2.122, 8.178, 6.044], [9.348, 10.374, 13.225], [9.088, 5.725, 11.611], [7.41, 8.107, 5.612], [7.438, 3.297, 8.626], [5.187, 2.637, 10.13], [5.612, 6.641, 6.859], [4.855, 7.821, 9.594], [2.706, 7.928, 11.018], [5.364, 5.053, 6.819], [0.363, 3.764, 12.05], [4.502, 2.559, 11.607], [6.166, 9.104, 7.683], [8.04, 3.655, 7.148], [2.908, 2.843, 11.638], [0.198, 5.098, 9.735], [10.178, 9.243, 9.929], [9.86, 1.13, 8.132], [10.342, 1.016, 13.756], [4.748, 1.062, 12.17], [0.908, 2.388, 10.054], [2.357, 2.89, 5.626], [8.807, 9.648, 10.686], [8.363, 6.323, 12.919], [6.804, 4.389, 6.338], [1.326, 2.548, 11.608], [1.598, 4.3, 7.635], [4.861, 8.833, 12.052], [5.981, 8.136, 6.376], [6.951, 10.228, 12.246], [1.528, 5.65, 5.425], [5.482, 10.247, 11.57], [9.491, 1.085, 6.545], [6.064, 3.772, 9.367], [8.904, 10.156, 6.093], [3.611, 9.394, 7.871], [0.962, 7.053, 6.106], [5.232, 3.732, 12.474], [0.198, 8.086, 10.908], [8.396, 7.959, 12.856], [10.024, 8.898, 8.324], [6.47, 4.889, 10.478], [8.383, 9.494, 12.256], [4.278, 7.659, 11.095], [8.875, 8.168, 7.819], [4.966, 9.235, 8.762], [0.256, 5.11, 8.138], [4.559, 6.204, 11.722], [0.082, 5.187, 11.334], [3.306, 9.262, 6.272], [1.4, 7.68, 11.896], [5.336, 10.316, 9.928], [8.444, 2.309, 6.325], [2.513, 6.705, 24.513], [0.319, 7.81, 16.386], [2.509, 1.455, 24.516], [9.618, 2.417, 14.154], [6.01, 9.145, 24.572], [9.85, 5.142, 16.964], [4.258, 1.495, 22.562], [7.802, 4.98, 19.043], [9.511, 5.334, 23.042], [4.261, 2.748, 24.146], [0.762, 7.997, 24.144], [9.256, 3.607, 18.347], [7.76, 7.998, 24.143], [9.23, 2.648, 20.153], [0.751, 7.094, 20.524], [10.079, 2.325, 16.949], [7.76, 1.498, 22.561], [0.761, 2.747, 24.145], [0.732, 1.993, 20.488], [2.511, 9.145, 24.575], [1.242, 6.312, 18.654], [0.762, 4.219, 22.756], [0.757, 1.496, 22.56], [2.511, 3.896, 24.573], [9.509, 6.702, 24.514], [7.758, 6.747, 22.559], [5.344, 6.882, 16.788], [1.816, 9.023, 15.16], [6.009, 6.704, 24.514], [9.511, 3.893, 24.567], [2.462, 0.415, 20.88], [2.513, 0.084, 23.047], [2.416, 9.74, 19.189], [6.01, 1.455, 24.516], [6.01, 5.334, 23.043], [8.079, 10.206, 19.074], [9.683, 5.701, 20.903], [7.911, 6.568, 20.366], [4.231, 1.66, 20.432], [7.76, 9.47, 22.756], [6.011, 0.084, 23.046], [9.511, 9.142, 24.567], [6.011, 3.896, 24.57], [7.555, 1.38, 20.384], [4.258, 6.745, 22.557], [6.275, 7.765, 19.451], [2.596, 8.227, 20.666], [7.326, 2.432, 18.31], [6.018, 5.667, 20.891], [4.26, 4.218, 22.756], [4.26, 7.996, 24.144], [3.487, 10.037, 14.978], [2.482, 2.951, 20.752], [7.761, 2.748, 24.144], [4.119, 0.458, 16.574], [5.869, 4.295, 19.272], [4.261, 9.468, 22.757], [2.466, 5.713, 20.86], [2.542, 4.408, 19.279], [4.298, 7.117, 20.434], [9.512, 0.083, 23.044], [0.764, 9.47, 22.757], [2.511, 5.333, 23.044], [7.76, 4.22, 22.755], [0.574, 0.346, 15.128], [4.155, 3.162, 18.992], [0.53, 8.891, 19.351], [5.902, 0.318, 20.9], [1.028, 4.136, 15.08], [9.511, 1.451, 24.517], [0.76, 6.744, 22.559], [2.094, 10.004, 17.103], [9.418, 9.481, 19.826], [6.262, 8.229, 17.64], [0.959, 1.184, 16.915], [1.423, 8.418, 13.338], [3.671, 3.98, 14.71], [2.543, 2.106, 16.497], [0.706, 3.629, 19.036], [2.901, 7.406, 15.965], [2.868, 4.987, 17.135], [9.646, 4.028, 15.029], [10.373, 6.7, 17.542], [9.637, 0.335, 20.928], [9.146, 8.239, 20.949], [3.946, 0.515, 18.728], [7.995, 3.549, 15.945], [5.561, 1.778, 16.011], [0.938, 0.888, 18.802], [5.58, 9.685, 17.087], [7.673, 8.11, 16.959], [2.555, 3.834, 15.799], [3.655, 8.046, 18.463], [5.755, 4.248, 17.168], [4.281, 5.701, 19.025], [3.707, 6.74, 17.249], [6.09, 2.807, 20.595], [9.239, 7.243, 18.711], [6.624, 2.914, 16.72]]}, "structure_after_r2SCAN": {"cell_angstrom": [10.5, 10.5, 30.0], "elements": "O O O O Si O O Si O O O Si O O Si O O Si O O O O O O O O O O Si O Si O Si O O Si O Si O O O O Si O Si O O Si O O Si Si Si O O Si O O O O O Si Si O Si Si O Si Si Si O O O O O O O O O O Hf Hf Hf Hf Hf O Hf O O Hf Hf O O O O O O O O Hf O O O Hf Hf O Hf O O Hf Hf O Hf O O Hf O O O O O O Hf O O Hf Hf Hf O O Hf Hf Hf O Hf O O O O O O O O O V V Ti O O O O O O Ti V O O O O O O O O V O O O V O O V", "tags": "010000101011000010001100101101100111011101101010101010001111111000110110212121212221211122121222221122121221111222212111122112112111222211111221111111111111111111111111111", "positions_angstrom": [[1.927, 1.31, 7.82], [9.032, 5.709, 14.102], [3.949, 4.829, 6.049], [0.362, 1.265, 5.7], [1.901, 1.433, 6.188], [4.692, 8.739, 5.565], [6.755, 5.915, 12.885], [2.369, 4.428, 6.179], [0.861, 1.445, 12.569], [0.579, 6.617, 7.623], [1.098, 6.206, 12.114], [5.713, 5.196, 11.896], [9.398, 4.539, 7.4], [5.057, 4.369, 8.25], [8.849, 8.543, 6.245], [2.846, 0.21, 5.673], [0.817, 10.394, 9.817], [0.757, 1.27, 8.937], [10.086, 7.746, 5.524], [2.122, 8.178, 6.044], [9.226, 10.514, 13.118], [9.02, 5.807, 11.546], [7.41, 8.107, 5.612], [7.438, 3.297, 8.626], [5.18, 2.646, 10.128], [5.612, 6.641, 6.859], [4.856, 7.832, 9.6], [2.649, 7.962, 10.968], [5.364, 5.053, 6.819], [0.327, 3.863, 11.999], [4.45, 2.599, 11.587], [6.166, 9.104, 7.683], [8.04, 3.655, 7.148], [2.861, 2.91, 11.588], [0.196, 5.149, 9.726], [10.144, 9.285, 9.877], [9.86, 1.13, 8.132], [10.161, 1.207, 13.641], [4.643, 1.095, 12.14], [0.865, 2.433, 10.007], [2.357, 2.89, 5.626], [8.771, 9.727, 10.602], [8.285, 6.432, 12.842], [6.804, 4.389, 6.338], [1.274, 2.646, 11.557], [1.598, 4.3, 7.635], [4.785, 8.864, 12.035], [5.981, 8.136, 6.376], [6.869, 10.302, 12.15], [1.528, 5.65, 5.425], [5.383, 10.285, 11.546], [9.491, 1.085, 6.545], [6.062, 3.775, 9.367], [8.904, 10.156, 6.093], [3.611, 9.394, 7.871], [0.962, 7.053, 6.106], [5.185, 3.764, 12.459], [0.13, 8.082, 10.801], [8.313, 8.065, 12.752], [10.027, 8.936, 8.27], [6.433, 4.904, 10.468], [8.305, 9.591, 12.162], [4.216, 7.681, 11.079], [8.875, 8.168, 7.819], [4.966, 9.235, 8.762], [0.256, 5.11, 8.138], [4.477, 6.214, 11.679], [0.028, 5.29, 11.316], [3.306, 9.262, 6.272], [1.323, 7.776, 11.84], [5.265, 10.347, 9.905], [8.444, 2.309, 6.325], [2.263, 7.117, 24.312], [0.083, 8.221, 16.209], [2.259, 1.868, 24.315], [9.401, 2.596, 13.99], [5.761, 9.557, 24.37], [9.654, 5.547, 16.836], [4.008, 1.907, 22.36], [7.566, 5.385, 18.832], [9.262, 5.746, 22.84], [4.011, 3.161, 23.945], [0.512, 8.409, 23.942], [9.0, 4.011, 18.142], [7.51, 8.41, 23.942], [8.959, 3.049, 19.945], [0.466, 7.542, 20.324], [9.971, 2.789, 16.698], [7.51, 1.91, 22.36], [0.511, 3.159, 23.943], [0.425, 2.344, 20.271], [2.262, 9.558, 24.374], [1.01, 6.733, 18.466], [0.513, 4.631, 22.554], [0.507, 1.909, 22.358], [2.262, 4.309, 24.372], [9.26, 7.114, 24.312], [7.508, 7.16, 22.358], [5.096, 7.164, 16.66], [1.661, 9.313, 15.008], [5.759, 7.116, 24.312], [9.261, 4.305, 24.366], [2.24, 0.785, 20.702], [2.264, 0.496, 22.846], [2.193, 10.091, 19.025], [5.761, 1.868, 24.315], [5.761, 5.746, 22.841], [7.785, 10.638, 18.829], [9.442, 6.054, 20.715], [7.696, 6.981, 20.182], [3.989, 2.039, 20.225], [7.511, 9.883, 22.554], [5.761, 0.496, 22.845], [9.262, 9.554, 24.366], [5.762, 4.308, 24.369], [7.352, 1.709, 20.164], [4.009, 7.158, 22.355], [6.056, 8.111, 19.25], [2.358, 8.596, 20.511], [7.078, 2.791, 18.14], [5.781, 6.044, 20.709], [4.011, 4.631, 22.555], [4.011, 8.408, 23.942], [3.3, 10.352, 14.784], [2.2, 3.304, 20.559], [7.512, 3.161, 23.943], [3.943, 0.734, 16.4], [5.637, 4.667, 19.089], [4.011, 9.881, 22.556], [2.228, 6.089, 20.687], [2.265, 4.776, 19.125], [4.048, 7.484, 20.218], [9.263, 0.496, 22.843], [0.515, 9.882, 22.556], [2.262, 5.746, 22.842], [7.511, 4.632, 22.553], [0.365, 0.612, 15.029], [3.9, 3.548, 18.833], [0.324, 9.336, 19.191], [5.663, 0.699, 20.728], [0.876, 4.369, 14.885], [9.262, 1.864, 24.315], [0.51, 7.157, 22.358], [1.938, 10.352, 16.926], [9.062, 9.731, 19.539], [6.05, 8.483, 17.409], [0.801, 1.539, 16.726], [1.285, 8.642, 13.192], [3.542, 4.408, 14.562], [2.398, 2.421, 16.296], [0.426, 4.019, 18.871], [2.643, 7.686, 15.736], [2.608, 5.298, 16.974], [9.547, 4.171, 14.942], [10.132, 7.126, 17.368], [9.338, 0.713, 20.718], [9.003, 8.58, 20.868], [3.754, 0.875, 18.55], [7.832, 3.88, 15.871], [5.372, 2.091, 15.831], [0.764, 1.306, 18.577], [5.378, 9.96, 16.854], [7.467, 8.311, 16.726], [2.424, 4.154, 15.633], [3.431, 8.417, 18.314], [5.504, 4.553, 16.979], [4.029, 6.046, 18.855], [3.416, 7.076, 17.103], [5.855, 3.177, 20.395], [9.043, 7.745, 18.615], [6.406, 3.236, 16.549]]}, "run_times": ["melt and quench of 2 cells with the learned potential PET-MAD, 64 runs (171 atoms): 2,806 to 5,474 s each on 4 vCPUs (AMD EPYC, Intel Xeon).", "r²SCAN relaxation, 127 runs (171 atoms): 115 to 875 s each on 16 vCPUs (AMD EPYC, Intel Xeon).", "HSE06 single point, 4 runs (171 atoms): 516 to 1,240 s each on 16 vCPUs (AMD EPYC, Intel Xeon)."]}